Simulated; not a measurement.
{"formula": "Er", "space_group": "P6_3/mmc", "property": "the elastic constants, and the bulk, shear and Young's moduli", "method": {"name": "small strains, starting from the crystal as relaxed in RPBE", "program": "our DFT code", "run_in": "RPBE", "as_run": ["Our DFT code strained the relaxed crystal, in RPBE."], "in_general": "The cell is strained slightly along each independent direction, its atoms are relaxed, and the elastic constants are read from the stresses, in the ground state's own method and magnetic order. The moduli are Hill's means for a dense polycrystal at 0 K. They say how a perfect crystal gives at first, and nothing of when it yields or breaks. Our DFT code, VASP or ABINIT gives the forces and stresses, and our own scripts fit the constants to them. Outside our DFT code they also relax the atoms, and they correct VASP's stress for its cutoff.", "caveats": ["Our PAW files hold the 4f electrons of Er in the core, as those of a trivalent ion, so its 4f moments and levels are left out unless a method treats that shell by name."]}, "notes": ["Our DFT code strained the relaxed crystal, in RPBE."], "structure": {"cell": {"a": 3.632, "c": 5.644}, "sites": [["Er", "2c", "1/3", "2/3", 0.25]], "relaxed_in": "RPBE", "starting_structure": "a measured one from the Crystallography Open Database"}, "values": {"bulk_modulus_in_GPa": 41, "shear_modulus_in_GPa": 28, "Young's_modulus_in_GPa": 69}, "notes_on_the_results": {"notes": ["Elastic constants in GPa (atoms relaxed under strains of about 2%, x along a and y in the plane of a and b): C₁₁ = 80.0, C₁₂ = 25.0, C₁₃ = 19.6, C₃₃ = 83.1, C₄₄ = 27.4.", "A polycrystal, by Hill's mean: bulk modulus 41.3 GPa, shear modulus 28.3 GPa, Young's modulus 69.1 GPa, Poisson's ratio 0.22."]}, "run_times": {"this_calculation": ["Our DFT code, RPBE relaxation in a fixed cell for the elastic constants, 2 runs (2 atoms, 7,935 k-points, 1 step): 3 s each on 4 vCPUs (AMD EPYC).", "Our DFT code, RPBE relaxation in a fixed cell for the elastic constants, 2 runs (2 atoms, 7,935 k-points, 3 steps): 17 to 20 s each on 16 vCPUs (AMD EPYC).", "Together these used 10 vCPU-minutes."]}}